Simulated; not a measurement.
{"material": "amorphous Be₀.₉Mg₀.₁O₁ on GaN", "family": "amorphous insulators on GaN and silicon carbide", "design": {"channel": "GaN", "host": "Be", "guest": "Mg", "share": 0.1, "nitrogen": 0}, "what": "one periodic stack of amorphous Be₀.₉Mg₀.₁O₁ and GaN(0001), with two interfaces", "formula": "Be71Ga120Mg8H18N120O88", "method": "Quenched from the melt with the learned potential PET-MAD, and partly relaxed in r²SCAN with the channel's inner planes held. The barriers use this stack's line-up, HSE06 edges for the channel, and dielectric-dependent PBE0 edges for the vibrating glass. The channel is two mirrored halves, whose backs are capped with hydrogen and face each other across a gap.", "check_against_measurements": {"summary": "Barriers for holes were compared with 18 photoemission values from three groups, mostly of simple oxides on GaN. A change of insulator within one group's values was 0.63 eV off, against 1.03 eV for predicting no change, but among the metal oxides alone it was hardly better than predicting no change. Barriers for electrons failed the same check (1.6 eV off, no better than no change), and oxynitrides, the interface's own dipole and the other properties are unchecked.", "properties": {"barrier for holes": {"bar": "missed, with an error in a change of 0.63 eV, where 0.5 was allowed and predicting no change gives 1.03", "least_change_taken_as_resolved": "0.65 eV"}}, "failed": {"barrier for electrons": "an error in a change of 1.63 eV, against a bar of 0.50 and 1.60 for predicting no change"}}, "known_limit": "Against 12 measured cases on GaN and SiC, ten of this method's conduction edges were within about 0.8 eV, as often high as low. MgO's was about 3 eV too low, and that of an oxide of Al and Ti 1.5 eV too high. So a change in the barrier for electrons between insulators was no better than predicting none.", "caveats": ["By our own rule, a cell is partly crystallised if its cations' strongest Bragg peak is over half a perfect crystal's. Glassy ones have 0.15 to 0.4 of it, and some lie between.", "The hybrid's gaps of these glasses can miss those of real films by about 2 eV either way. Silica's is 9.9 eV against a measured 8.9 (Afanas'ev and Stesmans, 2000), and MgO's barriers on GaN are 2.3 eV for holes and 0.1 for electrons, against a measured 1.2 and 2.8 (Supardan and colleagues, 2019)."], "quench_ps": 14.7, "partly_crystallised": false, "strongest_bragg_peak_of_the_cations": 0.308, "barriers_ev": {"electrons": 3.321, "holes": 1.438}, "r2scan_gap_at_one_k_point_ev": 2.165, "largest_force_left_ev_angstrom": 0.055, "structure_from_learned_potential": {"lattice_angstrom": [[9.567, 5.524, 0.0], [-9.567, 5.524, 0.0], [0.0, 0.0, 45.598]], "sites_fractional": [["Ga", 0.9906, 0.4839, 0.6147], ["Ga", 0.1643, 0.8307, 0.6152], ["Ga", 0.0017, 0.0004, 0.6133], ["Ga", 0.1644, 0.3333, 0.6156], ["Ga", 0.3356, 0.6727, 0.6152], ["Ga", 0.3298, 0.1634, 0.6121], ["Ga", 0.4975, 0.4925, 0.615], ["Ga", 0.6644, 0.8343, 0.6167], ["Ga", 0.5035, 0.0024, 0.6124], ["Ga", 0.6687, 0.3316, 0.6154], ["Ga", 0.8393, 0.6597, 0.6194], ["Ga", 0.8341, 0.1612, 0.6133], ["N", 0.1598, 0.6597, 0.6028], ["N", 0.3305, 0.9953, 0.6001], ["N", 0.1688, 0.1707, 0.6], ["N", 0.3333, 0.5026, 0.6027], ["N", 0.5018, 0.8341, 0.5998], ["N", 0.5005, 0.329, 0.5999], ["N", 0.6691, 0.665, 0.605], ["N", 0.8314, 0.9923, 0.6003], ["N", 0.6701, 0.1679, 0.6006], ["N", 0.831, 0.497, 0.6009], ["N", 0.9982, 0.8288, 0.602], ["N", 0.0002, 0.327, 0.5992], ["Ga", 0.1655, 0.6656, 0.5589], ["Ga", 0.3326, 0.999, 0.5576], ["Ga", 0.1669, 0.1679, 0.5576], ["Ga", 0.333, 0.5001, 0.5589], ["Ga", 0.5007, 0.8331, 0.5577], ["Ga", 0.5007, 0.333, 0.5578], ["Ga", 0.6681, 0.6671, 0.5599], ["Ga", 0.8326, 0.9986, 0.558], ["Ga", 0.6676, 0.1678, 0.5579], ["Ga", 0.8329, 0.5001, 0.5585], ["Ga", 0.9993, 0.8318, 0.5588], ["Ga", 0.0003, 0.3327, 0.5575], ["N", 0.0, 0.5, 0.5443], ["N", 0.1667, 0.8333, 0.5443], ["N", 0.0, 0.0, 0.5443], ["N", 0.1667, 0.3333, 0.5443], ["N", 0.3333, 0.6667, 0.5443], ["N", 0.3333, 0.1667, 0.5443], ["N", 0.5, 0.5, 0.5443], ["N", 0.6667, 0.8333, 0.5443], ["N", 0.5, 0.0, 0.5443], ["N", 0.6667, 0.3333, 0.5443], ["N", 0.8333, 0.6667, 0.5443], ["N", 0.8333, 0.1667, 0.5443], ["Ga", 0.0, 0.5, 0.5014], ["Ga", 0.1667, 0.8333, 0.5014], ["Ga", 0.0, 0.0, 0.5014], ["Ga", 0.1667, 0.3333, 0.5014], ["Ga", 0.3333, 0.6667, 0.5014], ["Ga", 0.3333, 0.1667, 0.5014], ["Ga", 0.5, 0.5, 0.5014], ["Ga", 0.6667, 0.8333, 0.5014], ["Ga", 0.5, 0.0, 0.5014], ["Ga", 0.6667, 0.3333, 0.5014], ["Ga", 0.8333, 0.6667, 0.5014], ["Ga", 0.8333, 0.1667, 0.5014], ["N", 0.1667, 0.6667, 0.4874], ["N", 0.3333, 1.0, 0.4874], ["N", 0.1667, 0.1667, 0.4874], ["N", 0.3333, 0.5, 0.4874], ["N", 0.5, 0.8333, 0.4874], ["N", 0.5, 0.3333, 0.4874], ["N", 0.6667, 0.6667, 0.4874], ["N", 0.8333, 1.0, 0.4874], ["N", 0.6667, 0.1667, 0.4874], ["N", 0.8333, 0.5, 0.4874], ["N", 0.0, 0.8333, 0.4874], ["N", 1.0, 0.3333, 0.4874], ["Ga", 0.1667, 0.6667, 0.4445], ["Ga", 0.3333, 1.0, 0.4445], ["Ga", 0.1667, 0.1667, 0.4445], ["Ga", 0.3333, 0.5, 0.4445], ["Ga", 0.5, 0.8333, 0.4445], ["Ga", 0.5, 0.3333, 0.4445], ["Ga", 0.6667, 0.6667, 0.4445], ["Ga", 0.8333, 1.0, 0.4445], ["Ga", 0.6667, 0.1667, 0.4445], ["Ga", 0.8333, 0.5, 0.4445], ["Ga", 0.0, 0.8333, 0.4445], ["Ga", 1.0, 0.3333, 0.4445], ["N", 0.0, 0.5, 0.4304], ["N", 0.1667, 0.8333, 0.4304], ["N", 0.0, 0.0, 0.4304], ["N", 0.1667, 0.3333, 0.4304], ["N", 0.3333, 0.6667, 0.4304], ["N", 0.3333, 0.1667, 0.4304], ["N", 0.5, 0.5, 0.4304], ["N", 0.6667, 0.8333, 0.4304], ["N", 0.5, 0.0, 0.4304], ["N", 0.6667, 0.3333, 0.4304], ["N", 0.8333, 0.6667, 0.4304], ["N", 0.8333, 0.1667, 0.4304], ["Ga", 0.0, 0.5, 0.3875], ["Ga", 0.1667, 0.8333, 0.3875], ["Ga", 0.0, 0.0, 0.3875], ["Ga", 0.1667, 0.3333, 0.3875], ["Ga", 0.3333, 0.6667, 0.3875], ["Ga", 0.3333, 0.1667, 0.3875], ["Ga", 0.5, 0.5, 0.3875], ["Ga", 0.6667, 0.8333, 0.3875], ["Ga", 0.5, 0.0, 0.3875], ["Ga", 0.6667, 0.3333, 0.3875], ["Ga", 0.8333, 0.6667, 0.3875], ["Ga", 0.8333, 0.1667, 0.3875], ["N", 0.1667, 0.6667, 0.3735], ["N", 0.3333, 1.0, 0.3735], ["N", 0.1667, 0.1667, 0.3735], ["N", 0.3333, 0.5, 0.3735], ["N", 0.5, 0.8333, 0.3735], ["N", 0.5, 0.3333, 0.3735], ["N", 0.6667, 0.6667, 0.3735], ["N", 0.8333, 1.0, 0.3735], ["N", 0.6667, 0.1667, 0.3735], ["N", 0.8333, 0.5, 0.3735], ["N", 0.0, 0.8333, 0.3735], ["N", 1.0, 0.3333, 0.3735], ["H", 0.3333, 1.0, 0.3511], ["H", 0.1667, 0.1667, 0.3511], ["H", 0.3333, 0.5, 0.3511], ["H", 0.5, 0.8333, 0.3511], ["H", 0.6667, 0.6667, 0.3511], ["H", 0.6667, 0.1667, 0.3511], ["H", 0.8333, 0.5, 0.3511], ["H", 0.0, 0.8333, 0.3511], ["H", 1.0, 0.3333, 0.3511], ["Ga", 0.0089, 0.5054, 0.0004], ["Ga", 0.1659, 0.8314, 0.9986], ["Ga", 0.0022, 0.9995, 0.0003], ["Ga", 0.173, 0.3355, 0.0005], ["Ga", 0.3426, 0.6711, 0.002], ["Ga", 0.3339, 0.1673, 0.0016], ["Ga", 0.51, 0.5119, 0.9983], ["Ga", 0.6705, 0.8383, 0.0039], ["Ga", 0.4963, 0.9998, 0.9975], ["Ga", 0.6773, 0.3388, 0.9987], ["Ga", 0.8344, 0.6643, 0.0024], ["Ga", 0.8321, 0.1642, 0.0022], ["N", 0.1735, 0.6706, 0.0141], ["N", 0.3309, 0.9985, 0.0138], ["N", 0.1676, 0.1671, 0.0147], ["N", 0.3404, 0.5021, 0.0147], ["N", 0.5028, 0.8416, 0.0153], ["N", 0.5088, 0.3402, 0.0114], ["N", 0.6718, 0.6713, 0.0158], ["N", 0.8402, 0.0036, 0.0155], ["N", 0.6631, 0.1677, 0.0131], ["N", 0.8396, 0.4976, 0.015], ["N", 0.0017, 0.8321, 0.0143], ["N", 0.0031, 0.3345, 0.0132], ["Ga", 0.1676, 0.6678, 0.057], ["Ga", 0.333, 0.999, 0.0565], ["Ga", 0.1664, 0.1666, 0.0572], ["Ga", 0.3348, 0.5003, 0.0571], ["Ga", 0.4999, 0.835, 0.0575], ["Ga", 0.502, 0.3353, 0.0561], ["Ga", 0.6668, 0.6666, 0.0578], ["Ga", 0.8349, 0.0004, 0.0578], ["Ga", 0.665, 0.1664, 0.0565], ["Ga", 0.8339, 0.499, 0.0574], ["Ga", 0.0007, 0.8334, 0.057], ["Ga", 0.0008, 0.3339, 0.0567], ["N", 0.0, 0.5, 0.071], ["N", 0.1667, 0.8333, 0.071], ["N", 0.0, 0.0, 0.071], ["N", 0.1667, 0.3333, 0.071], ["N", 0.3333, 0.6667, 0.071], ["N", 0.3333, 0.1667, 0.071], ["N", 0.5, 0.5, 0.071], ["N", 0.6667, 0.8333, 0.071], ["N", 0.5, 0.0, 0.071], ["N", 0.6667, 0.3333, 0.071], ["N", 0.8333, 0.6667, 0.071], ["N", 0.8333, 0.1667, 0.071], ["Ga", 0.0, 0.5, 0.1139], ["Ga", 0.1667, 0.8333, 0.1139], ["Ga", 0.0, 0.0, 0.1139], ["Ga", 0.1667, 0.3333, 0.1139], ["Ga", 0.3333, 0.6667, 0.1139], ["Ga", 0.3333, 0.1667, 0.1139], ["Ga", 0.5, 0.5, 0.1139], ["Ga", 0.6667, 0.8333, 0.1139], ["Ga", 0.5, 0.0, 0.1139], ["Ga", 0.6667, 0.3333, 0.1139], ["Ga", 0.8333, 0.6667, 0.1139], ["Ga", 0.8333, 0.1667, 0.1139], ["N", 0.1667, 0.6667, 0.128], ["N", 0.3333, 1.0, 0.128], ["N", 0.1667, 0.1667, 0.128], ["N", 0.3333, 0.5, 0.128], ["N", 0.5, 0.8333, 0.128], ["N", 0.5, 0.3333, 0.128], ["N", 0.6667, 0.6667, 0.128], ["N", 0.8333, 1.0, 0.128], ["N", 0.6667, 0.1667, 0.128], ["N", 0.8333, 0.5, 0.128], ["N", 0.0, 0.8333, 0.128], ["N", 1.0, 0.3333, 0.128], ["Ga", 0.1667, 0.6667, 0.1709], ["Ga", 0.3333, 1.0, 0.1709], ["Ga", 0.1667, 0.1667, 0.1709], ["Ga", 0.3333, 0.5, 0.1709], ["Ga", 0.5, 0.8333, 0.1709], ["Ga", 0.5, 0.3333, 0.1709], ["Ga", 0.6667, 0.6667, 0.1709], ["Ga", 0.8333, 1.0, 0.1709], ["Ga", 0.6667, 0.1667, 0.1709], ["Ga", 0.8333, 0.5, 0.1709], ["Ga", 0.0, 0.8333, 0.1709], ["Ga", 1.0, 0.3333, 0.1709], ["N", 0.0, 0.5, 0.1849], ["N", 0.1667, 0.8333, 0.1849], ["N", 0.0, 0.0, 0.1849], ["N", 0.1667, 0.3333, 0.1849], ["N", 0.3333, 0.6667, 0.1849], ["N", 0.3333, 0.1667, 0.1849], ["N", 0.5, 0.5, 0.1849], ["N", 0.6667, 0.8333, 0.1849], ["N", 0.5, 0.0, 0.1849], ["N", 0.6667, 0.3333, 0.1849], ["N", 0.8333, 0.6667, 0.1849], ["N", 0.8333, 0.1667, 0.1849], ["Ga", 0.0, 0.5, 0.2278], ["Ga", 0.1667, 0.8333, 0.2278], ["Ga", 0.0, 0.0, 0.2278], ["Ga", 0.1667, 0.3333, 0.2278], ["Ga", 0.3333, 0.6667, 0.2278], ["Ga", 0.3333, 0.1667, 0.2278], ["Ga", 0.5, 0.5, 0.2278], ["Ga", 0.6667, 0.8333, 0.2278], ["Ga", 0.5, 0.0, 0.2278], ["Ga", 0.6667, 0.3333, 0.2278], ["Ga", 0.8333, 0.6667, 0.2278], ["Ga", 0.8333, 0.1667, 0.2278], ["N", 0.1667, 0.6667, 0.2419], ["N", 0.3333, 1.0, 0.2419], ["N", 0.1667, 0.1667, 0.2419], ["N", 0.3333, 0.5, 0.2419], ["N", 0.5, 0.8333, 0.2419], ["N", 0.5, 0.3333, 0.2419], ["N", 0.6667, 0.6667, 0.2419], ["N", 0.8333, 1.0, 0.2419], ["N", 0.6667, 0.1667, 0.2419], ["N", 0.8333, 0.5, 0.2419], ["N", 0.0, 0.8333, 0.2419], ["N", 1.0, 0.3333, 0.2419], ["H", 0.3333, 1.0, 0.2642], ["H", 0.1667, 0.1667, 0.2642], ["H", 0.3333, 0.5, 0.2642], ["H", 0.5, 0.8333, 0.2642], ["H", 0.6667, 0.6667, 0.2642], ["H", 0.6667, 0.1667, 0.2642], ["H", 0.8333, 0.5, 0.2642], ["H", 0.0, 0.8333, 0.2642], ["H", 1.0, 0.3333, 0.2642], ["O", 0.7517, 0.5762, 0.7332], ["O", 0.9107, 0.694, 0.8695], ["Be", 0.7187, 0.7565, 0.8007], ["Be", 0.1292, 0.6555, 0.7444], ["O", 0.8912, 0.6457, 0.6583], ["Be", 0.6322, 0.6055, 0.7448], ["O", 0.0675, 0.0028, 0.7969], ["Be", 0.4158, 0.3388, 0.7589], ["O", 0.6553, 0.8488, 0.9644], ["Be", 0.3681, 0.4187, 0.8695], ["Be", 0.8119, 0.6877, 0.6815], ["O", 0.2292, 0.4806, 0.7335], ["O", 0.7561, 0.7146, 0.9173], ["Be", 0.0026, 0.8256, 0.8469], ["O", 0.9262, 0.4032, 0.6513], ["Be", 0.9136, 0.142, 0.9021], ["O", 0.214, 0.6831, 0.9164], ["O", 0.1193, 0.1427, 0.6998], ["O", 0.1251, 0.3135, 0.6563], ["O", 0.8108, 0.2756, 0.7511], ["O", 0.8597, 0.7672, 0.8203], ["Be", 0.876, 0.5415, 0.8876], ["O", 0.8516, 0.2271, 0.8086], ["O", 0.435, 0.5764, 0.8643], ["Be", 0.5876, 0.6502, 0.8503], ["O", 0.0241, 0.1741, 0.8272], ["O", 0.9309, 0.4545, 0.8713], ["O", 0.3311, 0.1727, 0.9612], ["Be", 0.3717, 0.5047, 0.7258], ["Be", 0.0896, 0.6783, 0.9356], ["Be", 0.0817, 0.294, 0.8526], ["O", 0.5842, 0.9456, 0.7556], ["O", 0.5504, 0.5733, 0.9593], ["O", 0.8104, 0.9818, 0.9181], ["O", 0.2628, 0.2198, 0.7517], ["Be", 0.8358, 0.2867, 0.7158], ["Be", 0.4811, 0.298, 0.6576], ["O", 0.662, 0.7978, 0.872], ["O", 0.7072, 0.0236, 0.8371], ["O", 0.1642, 0.668, 0.8547], ["Be", 0.8673, 0.5574, 0.7211], ["Mg", 0.5679, 0.7541, 0.6956], ["O", 0.332, 0.1289, 0.8235], ["Be", 0.6615, 0.8747, 0.8435], ["O", 0.1668, 0.9591, 0.725], ["O", 0.8103, 0.4966, 0.782], ["Be", 0.9559, 0.2832, 0.6663], ["O", 0.9666, 0.2745, 0.7023], ["Be", 0.0247, 0.3057, 0.8091], ["Be", 0.4658, 0.1877, 0.8027], ["O", 0.7943, 0.1318, 0.9628], ["O", 0.0197, 0.6739, 0.7277], ["O", 0.6401, 0.8773, 0.656], ["O", 0.4507, 0.3277, 0.8685], ["Mg", 0.6001, 0.1404, 0.7597], ["Be", 0.9634, 0.9972, 0.9268], ["O", 0.0541, 0.1325, 0.9078], ["O", 0.0241, 0.5298, 0.9594], ["Be", 0.7497, 0.987, 0.9486], ["Be", 0.4953, 0.7254, 0.8851], ["Mg", 0.1958, 0.5165, 0.9431], ["Be", 0.8886, 0.4252, 0.7691], ["Be", 0.451, 0.89, 0.7337], ["Be", 0.9427, 0.9513, 0.7708], ["O", 0.4558, 0.4212, 0.6531], ["O", 0.134, 0.815, 0.9577], ["Be", 0.6899, 0.127, 0.8165], ["O", 0.6684, 0.7682, 0.733], ["O", 0.6763, 0.6191, 0.7803], ["O", 0.947, 0.8013, 0.7647], ["Mg", 0.4064, 0.827, 0.9321], ["Be", 0.3402, 0.1732, 0.8552], ["O", 0.1114, 0.8318, 0.8208], ["Be", 0.8204, 0.6352, 0.7652], ["Be", 0.7003, 0.8141, 0.9063], ["O", 0.4577, 0.0016, 0.9572], ["Be", 0.108, 0.169, 0.6674], ["Be", 0.0149, 0.8112, 0.732], ["O", 0.1167, 0.599, 0.6797], ["O", 0.6319, 0.3263, 0.6557], ["O", 0.2065, 0.8667, 0.6578], ["Be", 0.7209, 0.3189, 0.6809], ["Be", 0.4912, 0.8765, 0.6644], ["Be", 0.6101, 0.4355, 0.8706], ["Be", 0.802, 0.6574, 0.8449], ["O", 0.8451, 0.1405, 0.6527], ["O", 0.0852, 0.3081, 0.7774], ["O", 0.3318, 0.3198, 0.9168], ["Be", 0.8659, 0.1398, 0.8379], ["O", 0.0029, 0.9786, 0.9602], ["Be", 0.2894, 0.2831, 0.9482], ["Be", 0.8088, 0.8584, 0.7145], ["Be", 0.9007, 0.737, 0.9051], ["O", 0.3074, 0.7642, 0.8069], ["O", 0.9222, 0.209, 0.8693], ["Be", 0.128, 0.2088, 0.7633], ["Be", 0.7006, 0.6305, 0.9455], ["O", 0.4493, 0.0471, 0.7284], ["Be", 0.524, 0.7002, 0.9507], ["Be", 0.9558, 0.5299, 0.6733], ["Be", 0.6496, 0.332, 0.9206], ["O", 0.8922, 0.2702, 0.9165], ["Be", 0.7722, 0.0077, 0.6708], ["O", 0.0524, 0.52, 0.764], ["O", 0.912, 0.8117, 0.704], ["Be", 0.8718, 0.5248, 0.9479], ["Mg", 0.0869, 0.9329, 0.6824], ["Be", 0.8138, 0.256, 0.944], ["O", 0.408, 0.7927, 0.8747], ["O", 0.3672, 0.6734, 0.962], ["O", 0.4867, 0.01, 0.6533], ["Be", 0.056, 0.5121, 0.8507], ["Be", 0.9712, 0.1292, 0.712], ["O", 0.0976, 0.423, 0.8328], ["Be", 0.2941, 0.9627, 0.7427], ["Be", 0.2245, 0.7316, 0.6669], ["Mg", 0.8667, 0.1457, 0.7704], ["O", 0.3566, 0.7359, 0.6535], ["O", 0.7872, 0.911, 0.7809], ["O", 0.2049, 0.3515, 0.9608], ["O", 0.5023, 0.2097, 0.9192], ["O", 0.2892, 0.7915, 0.7465], ["O", 0.2677, 0.1014, 0.8845], ["O", 0.7078, 0.4332, 0.8944], ["Be", 0.3498, 0.011, 0.6567], ["O", 0.845, 0.4395, 0.6996], ["Be", 0.1816, 0.1092, 0.7271], ["O", 0.6867, 0.1875, 0.6987], ["Be", 0.0481, 0.0525, 0.8279], ["O", 0.5925, 0.7437, 0.8219], ["Be", 0.4273, 0.1197, 0.9459], ["O", 0.6522, 0.5513, 0.8479], ["O", 0.4992, 0.8882, 0.6999], ["Be", 0.6554, 0.4627, 0.7855], ["O", 0.7442, 0.3518, 0.9508], ["Be", 0.668, 0.8707, 0.7576], ["Be", 0.2196, 0.0008, 0.8038], ["O", 0.4049, 0.5592, 0.6935], ["O", 0.0376, 0.9732, 0.8561], ["Mg", 0.3787, 0.686, 0.8352], ["O", 0.5771, 0.1438, 0.8026], ["O", 0.8034, 0.6049, 0.9643], ["O", 0.9412, 0.619, 0.9189], ["O", 0.4747, 0.4794, 0.7426], ["Be", 0.0668, 0.8962, 0.9454], ["Be", 0.2539, 0.7179, 0.8828], ["O", 0.9896, 0.0848, 0.748], ["O", 0.826, 0.9942, 0.7009], ["Mg", 0.1822, 0.4679, 0.6915], ["O", 0.0246, 0.8953, 0.9126], ["Be", 0.1301, 0.4407, 0.7586], ["Be", 0.1943, 0.7573, 0.8267], ["Be", 0.9012, 0.3199, 0.8851], ["Be", 0.196, 0.2508, 0.8989], ["Be", 0.9935, 0.8285, 0.799], ["Be", 0.5486, 0.0531, 0.7028], ["O", 0.5133, 0.3216, 0.7815], ["O", 0.2985, 0.9772, 0.7776], ["O", 0.2102, 0.3285, 0.8708], ["O", 0.35, 0.1502, 0.6538], ["Be", 0.3944, 0.2346, 0.9008], ["O", 0.0402, 0.0259, 0.6519], ["Be", 0.3157, 0.845, 0.7799], ["O", 0.6619, 0.6538, 0.6781], ["Be", 0.5115, 0.5352, 0.6765], ["Be", 0.1043, 0.0141, 0.8872], ["O", 0.5336, 0.752, 0.9183]]}, "structure_after_r2scan": {"lattice_angstrom": [[9.567, 5.524, 0.0], [-9.567, 5.524, 0.0], [0.0, 0.0, 45.598]], "sites_fractional": [["Ga", 0.9883, 0.4838, 0.615], ["Ga", 0.1622, 0.8308, 0.6153], ["Ga", 0.9999, 0.0001, 0.6136], ["Ga", 0.1626, 0.3334, 0.6159], ["Ga", 0.3339, 0.6728, 0.6153], ["Ga", 0.3279, 0.1634, 0.6122], ["Ga", 0.4958, 0.4926, 0.6152], ["Ga", 0.6619, 0.8346, 0.6171], ["Ga", 0.5014, 0.0025, 0.6125], ["Ga", 0.6671, 0.3318, 0.6157], ["Ga", 0.8367, 0.66, 0.6194], ["Ga", 0.8325, 0.1611, 0.6134], ["N", 0.158, 0.6599, 0.6029], ["N", 0.3284, 0.9954, 0.6], ["N", 0.1669, 0.1707, 0.6001], ["N", 0.3316, 0.5024, 0.6027], ["N", 0.5, 0.8344, 0.5998], ["N", 0.499, 0.3291, 0.6], ["N", 0.6668, 0.6652, 0.605], ["N", 0.8296, 0.9922, 0.6005], ["N", 0.6684, 0.1679, 0.6007], ["N", 0.8293, 0.4972, 0.601], ["N", 0.9968, 0.8292, 0.602], ["N", 0.9986, 0.3271, 0.5993], ["Ga", 0.1652, 0.6655, 0.5591], ["Ga", 0.3324, 0.9991, 0.5576], ["Ga", 0.1666, 0.168, 0.5578], ["Ga", 0.3327, 0.5001, 0.5591], ["Ga", 0.5006, 0.8332, 0.5578], ["Ga", 0.5006, 0.3331, 0.5579], ["Ga", 0.6679, 0.6672, 0.5601], ["Ga", 0.8324, 0.9985, 0.5582], ["Ga", 0.6675, 0.1678, 0.5581], ["Ga", 0.8326, 0.5001, 0.5587], ["Ga", 0.999, 0.832, 0.5589], ["Ga", 0.0003, 0.3328, 0.5577], ["N", 0.0, 0.5, 0.5443], ["N", 0.1667, 0.8333, 0.5443], ["N", 0.0, 0.0, 0.5443], ["N", 0.1667, 0.3333, 0.5443], ["N", 0.3333, 0.6667, 0.5443], ["N", 0.3333, 0.1667, 0.5443], ["N", 0.5, 0.5, 0.5443], ["N", 0.6667, 0.8333, 0.5443], ["N", 0.5, 0.0, 0.5443], ["N", 0.6667, 0.3333, 0.5443], ["N", 0.8333, 0.6667, 0.5443], ["N", 0.8333, 0.1667, 0.5443], ["Ga", 0.0, 0.5, 0.5014], ["Ga", 0.1667, 0.8333, 0.5014], ["Ga", 0.0, 0.0, 0.5014], ["Ga", 0.1667, 0.3333, 0.5014], ["Ga", 0.3333, 0.6667, 0.5014], ["Ga", 0.3333, 0.1667, 0.5014], ["Ga", 0.5, 0.5, 0.5014], ["Ga", 0.6667, 0.8333, 0.5014], ["Ga", 0.5, 0.0, 0.5014], ["Ga", 0.6667, 0.3333, 0.5014], ["Ga", 0.8333, 0.6667, 0.5014], ["Ga", 0.8333, 0.1667, 0.5014], ["N", 0.1667, 0.6667, 0.4874], ["N", 0.3333, 1.0, 0.4874], ["N", 0.1667, 0.1667, 0.4874], ["N", 0.3333, 0.5, 0.4874], ["N", 0.5, 0.8333, 0.4874], ["N", 0.5, 0.3333, 0.4874], ["N", 0.6667, 0.6667, 0.4874], ["N", 0.8333, 1.0, 0.4874], ["N", 0.6667, 0.1667, 0.4874], ["N", 0.8333, 0.5, 0.4874], ["N", 0.0, 0.8333, 0.4874], ["N", 1.0, 0.3333, 0.4874], ["Ga", 0.1667, 0.6667, 0.4445], ["Ga", 0.3333, 1.0, 0.4445], ["Ga", 0.1667, 0.1667, 0.4445], ["Ga", 0.3333, 0.5, 0.4445], ["Ga", 0.5, 0.8333, 0.4445], ["Ga", 0.5, 0.3333, 0.4445], ["Ga", 0.6667, 0.6667, 0.4445], ["Ga", 0.8333, 1.0, 0.4445], ["Ga", 0.6667, 0.1667, 0.4445], ["Ga", 0.8333, 0.5, 0.4445], ["Ga", 0.0, 0.8333, 0.4445], ["Ga", 1.0, 0.3333, 0.4445], ["N", 0.0, 0.5, 0.4304], ["N", 0.1667, 0.8333, 0.4304], ["N", 0.0, 0.0, 0.4304], ["N", 0.1667, 0.3333, 0.4304], ["N", 0.3333, 0.6667, 0.4304], ["N", 0.3333, 0.1667, 0.4304], ["N", 0.5, 0.5, 0.4304], ["N", 0.6667, 0.8333, 0.4304], ["N", 0.5, 0.0, 0.4304], ["N", 0.6667, 0.3333, 0.4304], ["N", 0.8333, 0.6667, 0.4304], ["N", 0.8333, 0.1667, 0.4304], ["Ga", 0.0, 0.5, 0.3875], ["Ga", 0.1667, 0.8333, 0.3875], ["Ga", 0.0, 0.0, 0.3875], ["Ga", 0.1667, 0.3333, 0.3875], ["Ga", 0.3333, 0.6667, 0.3875], ["Ga", 0.3333, 0.1667, 0.3875], ["Ga", 0.5, 0.5, 0.3875], ["Ga", 0.6667, 0.8333, 0.3875], ["Ga", 0.5, 0.0, 0.3875], ["Ga", 0.6667, 0.3333, 0.3875], ["Ga", 0.8333, 0.6667, 0.3875], ["Ga", 0.8333, 0.1667, 0.3875], ["N", 0.1667, 0.6667, 0.3735], ["N", 0.3333, 1.0, 0.3735], ["N", 0.1667, 0.1667, 0.3735], ["N", 0.3333, 0.5, 0.3735], ["N", 0.5, 0.8333, 0.3735], ["N", 0.5, 0.3333, 0.3735], ["N", 0.6667, 0.6667, 0.3735], ["N", 0.8333, 1.0, 0.3735], ["N", 0.6667, 0.1667, 0.3735], ["N", 0.8333, 0.5, 0.3735], ["N", 0.0, 0.8333, 0.3735], ["N", 1.0, 0.3333, 0.3735], ["H", 0.3333, 1.0, 0.3511], ["H", 0.1667, 0.1667, 0.3511], ["H", 0.3333, 0.5, 0.3511], ["H", 0.5, 0.8333, 0.3511], ["H", 0.6667, 0.6667, 0.3511], ["H", 0.6667, 0.1667, 0.3511], ["H", 0.8333, 0.5, 0.3511], ["H", 0.0, 0.8333, 0.3511], ["H", 1.0, 0.3333, 0.3511], ["Ga", 0.0073, 0.5056, 0.0003], ["Ga", 0.1646, 0.8316, 0.9984], ["Ga", 0.0007, 0.9991, 0.0002], ["Ga", 0.1717, 0.3355, 0.0004], ["Ga", 0.3412, 0.6715, 0.0018], ["Ga", 0.3327, 0.1682, 0.001], ["Ga", 0.5081, 0.5119, 0.9982], ["Ga", 0.6688, 0.8382, 0.0038], ["Ga", 0.4948, 0.0004, 0.9974], ["Ga", 0.676, 0.3391, 0.9982], ["Ga", 0.8325, 0.6638, 0.0022], ["Ga", 0.8307, 0.164, 0.0022], ["N", 0.1723, 0.671, 0.0141], ["N", 0.3296, 0.9993, 0.0136], ["N", 0.1663, 0.1671, 0.0145], ["N", 0.3392, 0.5026, 0.0147], ["N", 0.5015, 0.842, 0.0153], ["N", 0.5076, 0.3405, 0.0114], ["N", 0.6706, 0.6714, 0.0158], ["N", 0.8389, 0.0034, 0.0155], ["N", 0.6621, 0.1681, 0.0132], ["N", 0.8384, 0.4976, 0.0149], ["N", 0.0003, 0.8317, 0.0142], ["N", 0.0018, 0.3346, 0.0131], ["Ga", 0.1675, 0.6679, 0.0568], ["Ga", 0.3327, 0.9991, 0.0563], ["Ga", 0.1663, 0.1666, 0.057], ["Ga", 0.3347, 0.5003, 0.057], ["Ga", 0.4996, 0.8351, 0.0574], ["Ga", 0.502, 0.3353, 0.0558], ["Ga", 0.6667, 0.6667, 0.0576], ["Ga", 0.8347, 0.0004, 0.0577], ["Ga", 0.6645, 0.1665, 0.0564], ["Ga", 0.8337, 0.4989, 0.0573], ["Ga", 0.0005, 0.8333, 0.0568], ["Ga", 0.0008, 0.334, 0.0566], ["N", 0.0, 0.5, 0.071], ["N", 0.1667, 0.8333, 0.071], ["N", 0.0, 0.0, 0.071], ["N", 0.1667, 0.3333, 0.071], ["N", 0.3333, 0.6667, 0.071], ["N", 0.3333, 0.1667, 0.071], ["N", 0.5, 0.5, 0.071], ["N", 0.6667, 0.8333, 0.071], ["N", 0.5, 0.0, 0.071], ["N", 0.6667, 0.3333, 0.071], ["N", 0.8333, 0.6667, 0.071], ["N", 0.8333, 0.1667, 0.071], ["Ga", 0.0, 0.5, 0.1139], ["Ga", 0.1667, 0.8333, 0.1139], ["Ga", 0.0, 0.0, 0.1139], ["Ga", 0.1667, 0.3333, 0.1139], ["Ga", 0.3333, 0.6667, 0.1139], ["Ga", 0.3333, 0.1667, 0.1139], ["Ga", 0.5, 0.5, 0.1139], ["Ga", 0.6667, 0.8333, 0.1139], ["Ga", 0.5, 0.0, 0.1139], ["Ga", 0.6667, 0.3333, 0.1139], ["Ga", 0.8333, 0.6667, 0.1139], ["Ga", 0.8333, 0.1667, 0.1139], ["N", 0.1667, 0.6667, 0.128], ["N", 0.3333, 1.0, 0.128], ["N", 0.1667, 0.1667, 0.128], ["N", 0.3333, 0.5, 0.128], ["N", 0.5, 0.8333, 0.128], ["N", 0.5, 0.3333, 0.128], ["N", 0.6667, 0.6667, 0.128], ["N", 0.8333, 1.0, 0.128], ["N", 0.6667, 0.1667, 0.128], ["N", 0.8333, 0.5, 0.128], ["N", 0.0, 0.8333, 0.128], ["N", 1.0, 0.3333, 0.128], ["Ga", 0.1667, 0.6667, 0.1709], ["Ga", 0.3333, 1.0, 0.1709], ["Ga", 0.1667, 0.1667, 0.1709], ["Ga", 0.3333, 0.5, 0.1709], ["Ga", 0.5, 0.8333, 0.1709], ["Ga", 0.5, 0.3333, 0.1709], ["Ga", 0.6667, 0.6667, 0.1709], ["Ga", 0.8333, 1.0, 0.1709], ["Ga", 0.6667, 0.1667, 0.1709], ["Ga", 0.8333, 0.5, 0.1709], ["Ga", 0.0, 0.8333, 0.1709], ["Ga", 1.0, 0.3333, 0.1709], ["N", 0.0, 0.5, 0.1849], ["N", 0.1667, 0.8333, 0.1849], ["N", 0.0, 0.0, 0.1849], ["N", 0.1667, 0.3333, 0.1849], ["N", 0.3333, 0.6667, 0.1849], ["N", 0.3333, 0.1667, 0.1849], ["N", 0.5, 0.5, 0.1849], ["N", 0.6667, 0.8333, 0.1849], ["N", 0.5, 0.0, 0.1849], ["N", 0.6667, 0.3333, 0.1849], ["N", 0.8333, 0.6667, 0.1849], ["N", 0.8333, 0.1667, 0.1849], ["Ga", 0.0, 0.5, 0.2278], ["Ga", 0.1667, 0.8333, 0.2278], ["Ga", 0.0, 0.0, 0.2278], ["Ga", 0.1667, 0.3333, 0.2278], ["Ga", 0.3333, 0.6667, 0.2278], ["Ga", 0.3333, 0.1667, 0.2278], ["Ga", 0.5, 0.5, 0.2278], ["Ga", 0.6667, 0.8333, 0.2278], ["Ga", 0.5, 0.0, 0.2278], ["Ga", 0.6667, 0.3333, 0.2278], ["Ga", 0.8333, 0.6667, 0.2278], ["Ga", 0.8333, 0.1667, 0.2278], ["N", 0.1667, 0.6667, 0.2419], ["N", 0.3333, 1.0, 0.2419], ["N", 0.1667, 0.1667, 0.2419], ["N", 0.3333, 0.5, 0.2419], ["N", 0.5, 0.8333, 0.2419], ["N", 0.5, 0.3333, 0.2419], ["N", 0.6667, 0.6667, 0.2419], ["N", 0.8333, 1.0, 0.2419], ["N", 0.6667, 0.1667, 0.2419], ["N", 0.8333, 0.5, 0.2419], ["N", 0.0, 0.8333, 0.2419], ["N", 1.0, 0.3333, 0.2419], ["H", 0.3333, 1.0, 0.2642], ["H", 0.1667, 0.1667, 0.2642], ["H", 0.3333, 0.5, 0.2642], ["H", 0.5, 0.8333, 0.2642], ["H", 0.6667, 0.6667, 0.2642], ["H", 0.6667, 0.1667, 0.2642], ["H", 0.8333, 0.5, 0.2642], ["H", 0.0, 0.8333, 0.2642], ["H", 1.0, 0.3333, 0.2642], ["O", 0.7444, 0.5759, 0.7331], ["O", 0.906, 0.6922, 0.8694], ["Be", 0.7121, 0.7562, 0.8009], ["Be", 0.1207, 0.6551, 0.7444], ["O", 0.8853, 0.6479, 0.6584], ["Be", 0.6248, 0.6049, 0.7448], ["O", 0.061, 0.0012, 0.797], ["Be", 0.4069, 0.3397, 0.76], ["O", 0.6533, 0.8472, 0.9644], ["Be", 0.3649, 0.4176, 0.8702], ["Be", 0.8049, 0.6896, 0.6814], ["O", 0.2216, 0.4787, 0.7341], ["O", 0.7523, 0.7131, 0.9173], ["Be", 0.9977, 0.823, 0.8469], ["O", 0.9225, 0.4036, 0.6515], ["Be", 0.9113, 0.1418, 0.9023], ["O", 0.2087, 0.679, 0.9162], ["O", 0.1135, 0.1458, 0.7002], ["O", 0.121, 0.3131, 0.6564], ["O", 0.8016, 0.2727, 0.7515], ["O", 0.8528, 0.7666, 0.8204], ["Be", 0.8728, 0.5391, 0.8875], ["O", 0.8436, 0.2301, 0.8093], ["O", 0.4294, 0.5748, 0.865], ["Be", 0.5818, 0.6498, 0.8506], ["O", 0.0122, 0.1688, 0.8267], ["O", 0.9294, 0.453, 0.8718], ["O", 0.3291, 0.1751, 0.9607], ["Be", 0.364, 0.5032, 0.7263], ["Be", 0.0856, 0.6753, 0.9354], ["Be", 0.0782, 0.2897, 0.8522], ["O", 0.5726, 0.9418, 0.7562], ["O", 0.5458, 0.5719, 0.9592], ["O", 0.8068, 0.9802, 0.9182], ["O", 0.2552, 0.2197, 0.7525], ["Be", 0.8289, 0.2852, 0.7164], ["Be", 0.4768, 0.2982, 0.6577], ["O", 0.6578, 0.7974, 0.872], ["O", 0.6994, 0.0241, 0.8375], ["O", 0.1602, 0.666, 0.8547], ["Be", 0.8605, 0.5578, 0.7212], ["Mg", 0.5599, 0.7534, 0.6959], ["O", 0.323, 0.1276, 0.8241], ["Be", 0.6548, 0.8748, 0.8437], ["O", 0.1592, 0.9596, 0.7253], ["O", 0.8, 0.4948, 0.7821], ["Be", 0.9513, 0.2838, 0.6666], ["O", 0.9609, 0.2759, 0.7024], ["Be", 0.0166, 0.3053, 0.8094], ["Be", 0.459, 0.1915, 0.8039], ["O", 0.7913, 0.1297, 0.963], ["O", 0.0129, 0.675, 0.7273], ["O", 0.6354, 0.8799, 0.6561], ["O", 0.4498, 0.3268, 0.8685], ["Mg", 0.5908, 0.1378, 0.7606], ["Be", 0.9597, 0.9957, 0.9268], ["O", 0.0506, 0.1314, 0.9081], ["O", 0.02, 0.5282, 0.9594], ["Be", 0.7472, 0.9852, 0.9487], ["Be", 0.4908, 0.7245, 0.8853], ["Mg", 0.1929, 0.5151, 0.9428], ["Be", 0.8784, 0.4226, 0.7697], ["Be", 0.4418, 0.8886, 0.7339], ["Be", 0.9346, 0.9497, 0.771], ["O", 0.4523, 0.4217, 0.6533], ["O", 0.1302, 0.8126, 0.9576], ["Be", 0.6827, 0.1301, 0.8174], ["O", 0.661, 0.7687, 0.7331], ["O", 0.6685, 0.6195, 0.7804], ["O", 0.9388, 0.7997, 0.7649], ["Mg", 0.4022, 0.8265, 0.9313], ["Be", 0.3319, 0.1765, 0.8554], ["O", 0.1041, 0.8285, 0.8208], ["Be", 0.8117, 0.6334, 0.7653], ["Be", 0.6967, 0.8129, 0.9062], ["O", 0.4543, 0.0018, 0.9571], ["Be", 0.1036, 0.169, 0.6677], ["Be", 0.0072, 0.811, 0.7323], ["O", 0.1132, 0.5987, 0.6799], ["O", 0.6276, 0.3262, 0.6558], ["O", 0.2031, 0.8663, 0.6579], ["Be", 0.7149, 0.3186, 0.6813], ["Be", 0.4869, 0.8781, 0.6645], ["Be", 0.6079, 0.4341, 0.8702], ["Be", 0.7967, 0.6573, 0.8449], ["O", 0.8432, 0.1411, 0.6527], ["O", 0.0754, 0.3066, 0.7777], ["O", 0.3313, 0.3255, 0.916], ["Be", 0.8582, 0.1395, 0.8382], ["O", 0.9985, 0.9757, 0.9602], ["Be", 0.2872, 0.2862, 0.9473], ["Be", 0.8023, 0.8602, 0.7148], ["Be", 0.8958, 0.7343, 0.905], ["O", 0.3008, 0.7628, 0.8069], ["O", 0.9191, 0.2071, 0.8696], ["Be", 0.1201, 0.2075, 0.7643], ["Be", 0.6959, 0.6288, 0.9454], ["O", 0.4421, 0.0476, 0.7286], ["Be", 0.52, 0.6994, 0.9507], ["Be", 0.9523, 0.5279, 0.674], ["Be", 0.6471, 0.3293, 0.9201], ["O", 0.8858, 0.2671, 0.9166], ["Be", 0.7665, 0.0096, 0.6711], ["O", 0.042, 0.5185, 0.7638], ["O", 0.9045, 0.8129, 0.704], ["Be", 0.868, 0.5231, 0.9479], ["Mg", 0.0812, 0.9302, 0.6827], ["Be", 0.809, 0.2533, 0.9442], ["O", 0.4034, 0.7911, 0.8751], ["O", 0.3638, 0.6739, 0.9618], ["O", 0.4818, 0.0101, 0.653], ["Be", 0.053, 0.5099, 0.8509], ["Be", 0.9651, 0.1309, 0.7122], ["O", 0.0944, 0.4207, 0.8331], ["Be", 0.2865, 0.9643, 0.7429], ["Be", 0.2213, 0.7312, 0.667], ["Mg", 0.8588, 0.1434, 0.7713], ["O", 0.3535, 0.736, 0.6535], ["O", 0.7798, 0.9119, 0.781], ["O", 0.2023, 0.3519, 0.9607], ["O", 0.4988, 0.2079, 0.9188], ["O", 0.2806, 0.7903, 0.7465], ["O", 0.2577, 0.1097, 0.8854], ["O", 0.7049, 0.431, 0.8941], ["Be", 0.3458, 0.0112, 0.6567], ["O", 0.839, 0.4396, 0.6998], ["Be", 0.1716, 0.1093, 0.7279], ["O", 0.6812, 0.1866, 0.6986], ["Be", 0.0391, 0.0493, 0.8279], ["O", 0.5854, 0.7433, 0.8222], ["Be", 0.4241, 0.1198, 0.9457], ["O", 0.6471, 0.5515, 0.848], ["O", 0.4918, 0.8886, 0.7], ["Be", 0.6464, 0.4638, 0.7866], ["O", 0.7396, 0.3492, 0.9509], ["Be", 0.6583, 0.869, 0.758], ["Be", 0.2135, 0.0003, 0.8039], ["O", 0.3979, 0.5576, 0.694], ["O", 0.031, 0.9702, 0.8561], ["Mg", 0.3735, 0.6846, 0.8348], ["O", 0.5694, 0.1461, 0.8034], ["O", 0.7984, 0.6023, 0.9642], ["O", 0.9371, 0.6173, 0.9189], ["O", 0.4676, 0.4784, 0.7429], ["Be", 0.0624, 0.8934, 0.9454], ["Be", 0.2493, 0.7143, 0.8828], ["O", 0.9835, 0.0837, 0.7482], ["O", 0.8195, 0.9957, 0.7012], ["Mg", 0.176, 0.4654, 0.6922], ["O", 0.0203, 0.8924, 0.9125], ["Be", 0.1205, 0.4395, 0.7589], ["Be", 0.1875, 0.7545, 0.8267], ["Be", 0.8975, 0.3175, 0.8853], ["Be", 0.1971, 0.2364, 0.8969], ["Be", 0.9867, 0.8273, 0.799], ["Be", 0.543, 0.0537, 0.7036], ["O", 0.5028, 0.3249, 0.7833], ["O", 0.2924, 0.9768, 0.7778], ["O", 0.2085, 0.3179, 0.8688], ["O", 0.3464, 0.1504, 0.6537], ["Be", 0.3958, 0.24, 0.9009], ["O", 0.0377, 0.0257, 0.6522], ["Be", 0.3083, 0.8437, 0.7799], ["O", 0.6548, 0.656, 0.6776], ["Be", 0.5051, 0.5356, 0.6766], ["Be", 0.0945, 0.0097, 0.8871], ["O", 0.5302, 0.7514, 0.9183]]}, "definitions": "The barrier for holes is the channel's valence edge less the insulator's, and that for electrons is the insulator's conduction edge less the channel's. By our own rule, the glass's valence edge passes over one filled level for every 20 anions, which in oxides usually puts it 0.2 to 0.7 eV under the highest, and with nitrogen can put it further. Its conduction edge passes over up to as many empty levels that are spread over fewer than ten atoms.", "run_times": ["r²SCAN and HSE06 on the channel's crystal (4 atoms): 11 s on 16 vCPUs (Intel Xeon).", "melt, quench and vibrations of the glass with PET-MAD, 6 runs (150 atoms): 2,165 to 2,335 s each on 4 vCPUs (Intel Xeon).", "r²SCAN relaxation of the glass in the DFT code, 6 runs (150 atoms): 106 to 310 s each on 16 vCPUs (AMD EPYC, Intel Xeon).", "levels of the glass in the DFT code, once with HSE06 and twice with dielectric-dependent PBE0, 6 runs (150 atoms): 158 to 509 s each on 16 vCPUs (AMD EPYC, Intel Xeon).", "melt and quench of the insulator on the channel with PET-MAD, 10 runs (335 atoms): 821 to 2,396 s each on 16 vCPUs (AMD EPYC, Intel Xeon).", "r²SCAN relaxation of the stack in the DFT code, 10 runs (425 atoms): 303 to 823 s each on 16 vCPUs (AMD EPYC, Intel Xeon)."]}